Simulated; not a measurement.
{"formula": "NaTlSn2I6", "space_group": "R3", "property": "electric field gradients and quadrupole couplings", "method": {"name": "r²SCAN+rVV10", "program": "dft", "known_error": "In our tests on 74 crystals, 83 quadrupole couplings of various elements lay typically 10% from the measured ones, and within 25% four times in five, though small ones can be far off."}, "notes": ["The gradients are for atoms at rest. Vzz is the tensor's principal value of largest size. A coupling is the size of eQVzz/h, for the isotope's tabulated quadrupole moment Q (Stone, IAEA, INDC(NDS)-0833, 2021). A site's number counts its element's sites in the structure's order.", "Spin–orbit coupling is left out, which can move the gradients at and beside Tl, Sn and I. In our tests it moved some heavy elements' by next to nothing, and Bi's in Bi₂Se₃ by over half.", "We haven't compared a gradient at Tl with measurement, so the known error doesn't cover it.", "The remaining notes are on the crystal's structure and ground state.", "Without spin–orbit coupling, the gap in r²SCAN+rVV10 of a halide of Tl or Pb is typically about 10% too narrow.", "With spin–orbit coupling a gap in r²SCAN+rVV10 is usually too narrow, so it needn't be nearer the real one than the gap without."], "values": {"sites": {"Na": {"Vzz_1e21_V_per_m2": 0.071, "asymmetry": 0.0, "isotope": "23Na", "quadrupole_coupling_size_MHz": 0.18, "highest_NQR_line_MHz": 0.09}, "Tl": {"Vzz_1e21_V_per_m2": 3.2, "asymmetry": 0.0}, "Sn1": {"Vzz_1e21_V_per_m2": 0.25, "asymmetry": 0.0}, "Sn2": {"Vzz_1e21_V_per_m2": 0.112, "asymmetry": 0.0}, "I1": {"Vzz_1e21_V_per_m2": 27.9, "asymmetry": 0.52, "Vzz_axis": "at 15° to its shortest bond (to Sn)", "isotope": "127I", "quadrupole_coupling_size_MHz": 465, "highest_NQR_line_MHz": 133}, "I2": {"Vzz_1e21_V_per_m2": 33.0, "asymmetry": 0.34, "Vzz_axis": "towards a neighbouring Sn", "isotope": "127I", "quadrupole_coupling_size_MHz": 549, "highest_NQR_line_MHz": 161}}}, "structure": {"cell": {"a": 8.088, "c": 21.996}, "sites": [["Na", "3a", 0, 0, 0], ["Tl", "3a", 0, 0, 0.4926], ["Sn", "3a", 0, 0, 0.1909], ["Sn", "3a", 0, 0, 0.6853], ["I", "9b", 0.0155, 0.3331, 0.266], ["I", "9b", 0.0552, 0.7139, 0.7626]], "relaxed_in": "r²SCAN+rVV10", "starting_structure": "a calculated one from the Alexandria database"}, "ground_state": {"method": "r²SCAN+rVV10", "program": "dft", "energy_above_hull_meV_per_atom": 45, "magnetic_order": "none"}, "notes_on_the_results": {"notes": ["By Löwdin's projections, I1's p orbital along the axis of Vzz holds 1.62 electrons, and the two across it 1.85 each on average; I2's p orbital along the axis of Vzz holds 1.59 electrons, and the two across it 1.86 each on average. These counts move charge from anions to cations, so they compare only between sites with like neighbours, and to about 0.03 electron. In our tests such counts followed large changes of a gradient, but not always those of about 10%."]}, "run_times": {"this_property": ["r²SCAN+rVV10 single point with electric field gradients (10 atoms, 100 k-points): 60 s on 4 vCPUs (Intel Xeon).", "r²SCAN+rVV10 single point (10 atoms, 100 k-points): 64 s on 4 vCPUs (Intel Xeon).", "Together these used 8.3 vCPU-minutes."]}}